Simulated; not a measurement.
{"formula": "La4Au", "space_group": "I4/m", "property": "Mössbauer parameters", "of": {"nucleus": "197Au"}, "method": {"name": "r²SCAN", "program": "dft", "known_error": "Those of linear gold(I) were 11 to 38% too small, and those of square-planar gold(III) up to 1.9 mm/s off, most of all where the measured one is near zero. These runs use the DFT code's usual PAW data, as the ground state did."}, "notes": ["The hyperfine field rests on the calculated magnetic order, leaves out its orbital and dipolar parts, which can be as large, and isn't given as a value. It has hardly been tested at this nucleus, and may be several times off.", "Spin–orbit coupling is left out, which can move the gradients at and beside Au. In our tests it moved some heavy elements' by next to nothing, and Bi's in Bi₂Se₃ by over half.", "The gradients are those of the magnetic state, whose order, uneven filling of the orbitals or slight distortion can give a site a gradient or an asymmetry that the structure's symmetry forbids.", "The line was fitted to shifts from −1.47 to +2.45 mm/s, so one outside that range may be further off."], "caution": "The crystal's structure or ground state is in some doubt; see the notes after the results.", "structure": {"cell": {"a": 9.401, "c": 3.848}, "sites": [["La", "8h", 0.2355, 0.4241, 0], ["Au", "2a", 0, 0, 0]], "relaxed_in": "r²SCAN", "starting_structure": "a calculated one from the Alexandria database"}, "values": {"sites": {"Au": {"isomer_shift_mm_per_s": null, "quadrupole_splitting_mm_per_s": 0.88, "Vzz_1e21_V_per_m2": 8.3, "asymmetry": 0, "Vzz_axis": "along c", "contact_hyperfine_field_T": null}}}, "ground_state": {"method": "r²SCAN", "program": "dft", "energy_above_hull_meV_per_atom": null, "magnetic_order": "antiferromagnetic"}, "notes_on_the_results": {"notes": ["The parameters are for atoms at rest. Velocities are for the γ ray of 77.3 keV. The splitting has the sign of eQVzz, for the ground level's tabulated quadrupole moment Q of +547 mb (Stone, IAEA, INDC(NDS)-0833, 2021).", "At Au the isomer shift comes out as +6.86 mm/s.", "At Au the calculation gives a contact hyperfine field of zero.", "The isomer shift is against a source in Pt, from the density at the nucleus by a straight line that is fitted to the measured shifts of 12 sites. It misses those by nearly a fifth of their range, so the shift isn't given as a value.", "The remaining notes are on the crystal's structure and ground state.", "Only some starts reach its moments, and DFT often gives such a metal moments that the real one lacks, so this one's may not be real.", "We don't give the energy above the hull, which is in doubt."]}, "run_times": {"this_property": ["r²SCAN single point with electric field gradients (5 atoms, 3,000 k-points, spin-polarised): 3.3 min on 16 vCPUs (Intel Xeon).", "r²SCAN single point with electric field gradients on a coarser k-mesh as a check (5 atoms, 1,296 k-points, spin-polarised): 18 min on 4 vCPUs (Intel Xeon).", "Together these used 2.1 vCPU-hours."]}}